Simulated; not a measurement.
{"series": "The residual resistivity of amorphous Ti–Si–C with Ti:Si about 2:3", "what_changes": "the share of C", "about": "These values are gathered from the members' own records, and the series may have further members that aren't given here. A pair of members is compared in the methods that have both. The methods disagree on it if two put it in opposite orders, each by more than any stated margin, and it's otherwise too close to tell if one is within that margin. Signs are counted likewise. A percentage is null where the mean size is within the margin. Agreement between methods doesn't show that they're right.", "quantities": [{"quantity": "the residual resistivity, in µΩ·cm", "methods_and_checks": ["The Kubo–Greenwood formula on plane-wave DFT in VASP, with our own extrapolation from an added scattering rate η to none, in three glasses of about 140 atoms that a learned potential quenched, with their atoms at rest after relaxations by a learned potential and then PBEsol. The cells' scatter leaves a value unsure by several per cent or more, in all the methods alike, so close members' order is unsure. We haven't tested the size of the glass's cell, or the speed of its quench. This method missed its lab check on glasses. r²SCAN (or PBEsol, for one with moments) was off by a factor of 1.5 on average, where our limit for passing is 1.35, against the measured resistivities of 14 amorphous alloys of transition metals with Si, Al or N. It was too low for 12 of them, and sevenfold too low for the richest in Si. It also put two of Ti with Si in the wrong order, among three pairs that differ only in composition. All were of two elements, only one had N, and none had Cu, Ru, Rh, Ir, B, C, O or two transition metals."], "members": [{"member": "10.0 at.% C", "note": "In our lab check, glasses with 65% of Si or more came out too low, by up to sevenfold. Up to 4 of a cell's light atoms ended within 1.6 Å of another, and so are bonded to each other.", "r²SCAN": 187.0, "PBEsol": 182.0, "LDA": 182.0}, {"member": "25.0 at.% C", "note": "In our lab check, glasses with 65% of Si or more came out too low, by up to sevenfold. Up to 18 of a cell's light atoms ended within 1.6 Å of another, and so are bonded to each other. A relaxation stopped early, with forces of up to 0.25 eV/Å and pressures of up to 0.4 GPa.", "r²SCAN": 195.0, "PBEsol": 187.0, "LDA": 188.0}], "agreement": {"margin": 10.0, "all methods": {"on_each_member's_sign": {"agree": 2, "disagree": 0}, "on_each_pair's_order": {"agree": 0, "disagree": 0, "too_close_to_tell": 1}}, "PBEsol against r²SCAN": {"on_each_member's_sign": {"agree": 2, "disagree": 0}, "on_each_pair's_order": {"agree": 0, "disagree": 0, "too_close_to_tell": 1}, "mean_difference": -6.5, "mean_absolute_difference_as_percent_of_the_mean_size": 3.4, "mean_absolute_difference_in_changes_between_members_as_percent_of_their_mean_size": null}, "LDA against r²SCAN": {"on_each_member's_sign": {"agree": 2, "disagree": 0}, "on_each_pair's_order": {"agree": 0, "disagree": 0, "too_close_to_tell": 1}, "mean_difference": -6.0, "mean_absolute_difference_as_percent_of_the_mean_size": 3.1, "mean_absolute_difference_in_changes_between_members_as_percent_of_their_mean_size": null}}}]}